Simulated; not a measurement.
{"formula": "V2MoO8", "space_group": "Cm", "property": "electric field gradients and quadrupole couplings", "method": {"name": "r²SCAN+rVV10", "program": "dft", "known_error": "In our tests on 74 crystals, 83 quadrupole couplings of various elements lay typically 10% from the measured ones, and within 25% four times in five, though small ones can be far off."}, "notes": ["The gradients are for atoms at rest. Vzz is the tensor's principal value of largest size. A coupling is the size of eQVzz/h, for the isotope's tabulated quadrupole moment Q (Stone, IAEA, INDC(NDS)-0833, 2021). A site's number counts its element's sites in the structure's order.", "The remaining notes are on the crystal's structure and ground state.", "The gap in r²SCAN+rVV10 is typically 20 to 30% too narrow, by our tests."], "caution": "Some of these results are doubtful; see the notes after them.", "structure": {"cell": {"a": 18.887, "b": 3.633, "c": 4.149, "beta": 89.89}, "sites": [["V", "2a", 0, 0, 0], ["V", "2a", 0.3788, 0, 0.7864], ["Mo", "2a", 0.1889, 0, 0.8064], ["O", "2a", 0.0019, 0, 0.3804], ["O", "2a", 0.0907, 0, 0.891], ["O", "2a", 0.1891, 0, 0.3983], ["O", "2a", 0.2881, 0, 0.8865], ["O", "2a", 0.3781, 0, 0.4059], ["O", "2a", 0.4812, 0, 0.9015], ["O", "2a", 0.6897, 0, 0.9081], ["O", "2a", 0.8983, 0, 0.8864]], "relaxed_in": "r²SCAN+rVV10", "starting_structure": "a calculated one from the Alexandria database"}, "values": {"sites": {"V1": {"Vzz_1e21_V_per_m2": -1.55, "asymmetry": 0.83, "Vzz_axis": "at 74° to its shortest bond (to O)", "isotope": "51V", "quadrupole_coupling_size_MHz": 1.95, "highest_NQR_line_MHz": 0.387}, "V2": {"Vzz_1e21_V_per_m2": -1.8, "asymmetry": 0.65, "Vzz_axis": "towards a neighbouring O", "isotope": "51V", "quadrupole_coupling_size_MHz": 2.26, "highest_NQR_line_MHz": 0.464}, "Mo": {"Vzz_1e21_V_per_m2": 14.1, "asymmetry": 0.15, "isotope": "95Mo", "quadrupole_coupling_size_MHz": 7.5, "highest_NQR_line_MHz": 2.24}, "O1": {"Vzz_1e21_V_per_m2": 1.04, "asymmetry": 0.44, "isotope": "17O", "quadrupole_coupling_size_MHz": 0.643, "highest_NQR_line_MHz": 0.186}, "O2": {"Vzz_1e21_V_per_m2": -5.28, "asymmetry": 0.54, "isotope": "17O", "quadrupole_coupling_size_MHz": 3.27, "highest_NQR_line_MHz": 0.932}, "O3": {"Vzz_1e21_V_per_m2": -0.62, "asymmetry": 0.98, "isotope": "17O", "quadrupole_coupling_size_MHz": 0.381, "highest_NQR_line_MHz": 0.101}, "O4": {"Vzz_1e21_V_per_m2": -5.79, "asymmetry": 0.43, "isotope": "17O", "quadrupole_coupling_size_MHz": 3.58, "highest_NQR_line_MHz": 1.04}, "O5": {"Vzz_1e21_V_per_m2": 1.21, "asymmetry": 0.45, "isotope": "17O", "quadrupole_coupling_size_MHz": 0.748, "highest_NQR_line_MHz": 0.216}, "O6": {"Vzz_1e21_V_per_m2": -5.93, "asymmetry": 0.68, "isotope": "17O", "quadrupole_coupling_size_MHz": 3.67, "highest_NQR_line_MHz": 1.02}, "O7": {"Vzz_1e21_V_per_m2": 4.69, "asymmetry": 0.94, "isotope": "17O", "quadrupole_coupling_size_MHz": 2.9, "highest_NQR_line_MHz": 0.776}, "O8": {"Vzz_1e21_V_per_m2": -5.98, "asymmetry": 0.67, "isotope": "17O", "quadrupole_coupling_size_MHz": 3.7, "highest_NQR_line_MHz": 1.03}}}, "ground_state": {"method": "r²SCAN+rVV10", "program": "dft", "energy_above_hull_meV_per_atom": 27, "magnetic_order": "none"}, "notes_on_the_results": {"notes": ["By Löwdin's projections, V1's d orbitals hold 3.19 electrons, and dxy + dx²−y² − (dxz + dyz)/2 − dz² is +0.10, with z along the axis of Vzz; V2's d orbitals hold 3.20 electrons, and dxy + dx²−y² − (dxz + dyz)/2 − dz² is +0.07, with z along the axis of Vzz. These counts move charge from anions to cations, so they compare only between sites with like neighbours, and to about 0.03 electron. A positive imbalance makes Vzz more positive, but uneven p orbitals, which aren't counted, often outweigh it.", "Where the asymmetry is near 1, Vzz's sign and axis say little."]}, "run_times": {"this_property": ["r²SCAN+rVV10 single point with electric field gradients (11 atoms, 240 k-points): 34 s on 4 vCPUs (AMD EPYC).", "r²SCAN+rVV10 single point (11 atoms, 240 k-points): 37 s on 4 vCPUs (AMD EPYC).", "Together these used 4.7 vCPU-minutes."]}}